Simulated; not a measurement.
{"formula": "PrMnGeO5", "space_group": "P-1", "property": "orbital make-up of the electronic states", "method": {"name": "r²SCAN+U (U = 1.7 eV on Mn), with Löwdin's projections of the states", "program": "our DFT code", "known_error": "In our tests on eleven compounds of Cr to Ni, VASP's U, which acts on other orbitals than our DFT code's, gave the d states 1 to 9 points more of the valence edge, in one made the lowest empty state another band's, and moved the d states' centre up by up to 0.4 eV and the anion's p down by up to 0.6 in the five where those were compared, while another choice of orbitals often changes a share by 10 to 60% of itself."}, "notes": ["Our DFT code projects the states on free atoms' orbitals, made orthogonal by Löwdin's method, and our own script averages over energy, so counts and shares are approximate.", "A shell's centre is the mean energy of the middle 80% of its filled states, over all its element's atoms, and its marks are the means around their 10% and 90% points. Its count includes its share of the bonds, so a formally empty shell has one too.", "What a shell has below the lowest energy that is counted, as in the 2s bands of N, O and F, is left out, so its count can be short.", "Energies are from the valence-band top, and states are counted down to −12 eV, or −17 for Ge 4s. A shell may have gaps between its marks, so its centre is a mean and needn't be a level. Weight in a distant band can pull a mark far out, and the centre too.", "The U lowers the filled states of the shell that it acts on and raises the empty ones, so these figures depend on its size.", "The shares of the highest filled and the lowest empty state are means over any states that are degenerate with them. Those within 0.3 eV can differ, since a flatter band nearby can outweigh that state.", "The rest of the states lies in shells that aren't named, such as most elements' outer s, or in no orbital, as between the atoms. Most metals' empty p shells aren't projected on, so their neighbours' counts and shares take in part of that weight.", "The d shell of Pr is wide enough to take in part of the neighbours' states, so its weight in the filled states can be too high.", "The remaining notes are on the crystal's structure and ground state.", "Pr is calculated as trivalent, with its 4f electrons held in the core, so their moment and levels are left out. Its PAW file is pslibrary's, regenerated with an added f projector that was set by agreement with VASP.", "Pr's filled 4f level can really lie above the anions' bands, and narrow the gap greatly.", "In our tests on oxides, the gap in r²SCAN with a U missed measured ones by 0.5 eV on average, and was about as often too wide as too narrow.", "r²SCAN+U can choose the wrong magnetic order, or give one to a crystal that really has none."], "caution": "The crystal's structure or ground state is in some doubt; see the notes after the results.", "values": {"filled_shells": {"Pr 5d": {"electrons_per_atom": 1.1, "centre_eV": -3.68, "lower_mark_eV": -5.8, "upper_mark_eV": -1.9}, "Mn 3d": {"electrons_per_atom": 4.9, "centre_eV": -3.43, "lower_mark_eV": -5.5, "upper_mark_eV": -0.8}, "Ge 4s": {"electrons_per_atom": 0.5, "centre_eV": -7.86, "lower_mark_eV": -8.7, "upper_mark_eV": -6.1}, "Ge 4p": {"electrons_per_atom": 1.0, "centre_eV": -4.96, "lower_mark_eV": -5.8, "upper_mark_eV": -3.1}, "O 2p": {"electrons_per_atom": 5.0, "centre_eV": -3.22, "lower_mark_eV": -5.8, "upper_mark_eV": -1.4}}, "shares_within_0.3_eV_of_the_valence_band_top_percent": {"O 2p": 60, "Mn 3d": 35, "Pr 5d": 1, "the rest": 4}, "shares_within_0.3_eV_of_the_conduction_band_bottom_percent": {"Mn 3d": 56, "O 2p": 31, "Pr 5d": 3, "Ge 4p": 1, "Ge 4s": 1, "the rest": 9}, "shares_of_the_highest_filled_state_percent": {"O 2p": 58, "Mn 3d": 37, "Pr 5d": 1, "the rest": 4}, "shares_of_the_lowest_empty_state_percent": {"Mn 3d": 58, "O 2p": 27, "Pr 5d": 4, "Ge 4p": 1, "the rest": 9}}, "structure": {"cell": {"a": 5.68, "b": 5.749, "c": 6.968, "alpha": 106.29, "beta": 99.29, "gamma": 107.34}, "sites": [["Pr", "2i", 0.3498, 0.6898, 0.2202], ["Mn", "1a", 0, 0, 0], ["Mn", "1b", 0, 0, 0.5], ["Ge", "2i", 0.3033, 0.662, 0.7333], ["O", "2i", 0.0632, 0.6709, 0.8655], ["O", "2i", 0.0624, 0.9151, 0.238], ["O", "2i", 0.2675, 0.3497, 0.577], ["O", "2i", 0.3241, 0.8662, 0.5891], ["O", "2i", 0.4234, 0.258, 0.0621]], "relaxed_in": "r²SCAN+U (U = 1.7 eV on Mn)", "starting_structure": "a calculated one from the Materials Project"}, "ground_state": {"method": "r²SCAN+U", "program": "our DFT code", "energy_above_hull_meV_per_atom": 0, "magnetic_order_without_4f_moments": "antiferromagnetic"}, "notes_on_the_results": {"notes": ["The remaining notes are on the crystal's structure and ground state.", "The electrons with a U may settle in several states, and this is the lowest that a search found in this cell."]}, "run_times": {"this_property": ["Our DFT code, r²SCAN+U single point with density of states (32 atoms, 60 k-points, 540-point k-mesh for the density of states, spin-polarised): 5.1 min on 16 vCPUs (AMD EPYC)."]}}